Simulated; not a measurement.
{"formula": "SrIBr", "space_group": "C2/m", "property": "band gap", "method": {"name": "HSE06, without phonons or spin–orbit coupling, but for the values that name the coupling", "program": "dft"}, "notes": ["The change that spin–orbit coupling makes to the gap is from HSE06 made self-consistent with it."], "caution": "The crystal's structure or ground state is in some doubt; see the notes after the results.", "structure": {"cell": {"a": 15.877, "b": 4.663, "c": 8.015, "beta": 123.41}, "sites": [["Sr", "4i", 0.251, 0, 0.2439], ["I", "4i", 0.1108, 0, 0.4277], ["Br", "4i", 0.3642, 0, 0.0359]], "relaxed_in": "r²SCAN+rVV10", "starting_structure": "a calculated one from the Alexandria database"}, "values": {"band_gap_eV": 5.08, "gap_type": "direct", "valence_top_at": "Γ", "conduction_bottom_at": "Γ", "least_direct_gap_eV": 5.08, "band_gap_with_spin_orbit_eV": 4.85, "least_direct_gap_with_spin_orbit_eV": 4.85}, "measured": ["Measured on SrIBr (Pnma): optical gap 5.7 eV (78 K)."], "ground_state": {"method": "r²SCAN+rVV10", "program": "dft", "energy_above_hull_meV_per_atom": 71, "band_gap_eV": 4.51, "band_gap_with_spin_orbit_eV": 4.3, "magnetic_order": "none"}, "notes_on_the_results": {"notes": ["The remaining notes are on the crystal's structure and ground state.", "The crystal lies 71 meV per atom above another structure of this formula, one from our own calculations in space group Pnma."], "on_the_method": {"known_error": "In our tests on ten ionic halides to which it gave 4 to 6 eV, HSE06 was 1.1 to 2.6 eV narrower than the measured band gap."}}, "run_times": {"this_property": ["HSE06 single point with band energies (6 atoms, 30 k-points, bands at 6 k-points): 14 s on 16 vCPUs (Intel Xeon).", "HSE06 single point (6 atoms, 16 k-points): 4 s on 16 vCPUs (AMD EPYC).", "HSE06+SOC single point (6 atoms, 16 k-points): 36 s on 16 vCPUs (Intel Xeon).", "Together these used 14 vCPU-minutes."]}}